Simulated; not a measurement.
{"formula": "La2NiPt4As3", "space_group": "P-4m2", "property": "magnetic ground state among collinear orders", "method": {"name": "r²SCAN", "program": "dft", "known_error": "On metals of V to Ni other than oxides and halides in our tests, it told rightly whether a magnet has a net moment or is an antiferromagnet in 82 of 96, made strong magnets' net moments 14% too large on average, and gave moments to 13 of 22 that have no magnetic order. Its competing phases and elements may have used any of our builds. Put on one zero, their energies agreed within 0.13 meV per atom in nine of ten, but about one magnetic run in fifty ended in another state."}, "notes": ["The moments are spins alone, and a site's is that within a sphere whose radius is about 0.4 of its atom's shortest bond.", "A label such as Pt3 counts that element's sites, in the structure's order.", "The values with spin–orbit coupling rest on a further run, with no atom moved and the spins started along c. All the others leave it out.", "Plain r²SCAN's moments in the antiferromagnetic metals that we tested were about right where the measured ones are large, but 1 to 2 μB too high where those are about 2 μB or less. Plain r²SCAN also gives moments, small or large, to many metals that have no magnetic order."], "caution": "Some of these results are doubtful; see the notes after them.", "structure": {"cell": {"a": 4.4, "c": 9.885}, "sites": [["La", "2g", 0, 0.5, 0.2478], ["Ni", "1a", 0, 0, 0], ["Pt", "1c", 0.5, 0.5, 0.5], ["Pt", "1d", 0, 0, 0.5], ["Pt", "2g", 0, 0.5, 0.8836], ["As", "1b", 0.5, 0.5, 0], ["As", "2g", 0, 0.5, 0.6337]], "relaxed_in": "r²SCAN", "starting_structure": "a calculated one from the Alexandria database"}, "values": {"magnetic_order": "antiferromagnetic", "kind_of_order_is_decided_in_this_method": true, "net_moment_μB_per_formula_unit": 0.0, "site_moments_μB": {"Ni": [0.57, -0.57], "Pt3": [0.06, -0.06]}, "with_spin_orbit": {"sizes_of_spin_moments_μB": {"Ni": 0.58}}, "without_it_on_the_same_k_points": {"sizes_of_spin_moments_μB": {"Ni": 0.62}}, "list_of_orders": [{"order": "the ground state's order (spins opposed in none of the Ni–Ni pairs at 4.40 Å and all at 9.89 Å)", "energy_meV_per_magnetic_atom": -6.0}, {"order": "parallel spins", "energy_meV_per_magnetic_atom": 0}, {"order": "spins opposed in all of the Ni–Ni pairs at 4.40 Å and all at 9.89 Å (0.2 μB on Ni)", "energy_meV_per_magnetic_atom": 3.0}, {"order": "spins opposed in half of the Ni–Ni pairs at 4.40 Å and none at 9.89 Å", "energy_meV_per_magnetic_atom": 3.3}]}, "ground_state": {"method": "r²SCAN", "program": "dft", "energy_above_hull_meV_per_atom": 105}, "notes_on_the_results": {"notes": ["By their coarse meshes of k-points, the list's energies can be several meV off.", "Spins are parallel out to 9.84 Å, and opposed in all of the Ni–Ni pairs at 9.89 Å and in all at 10.82 Å. The spins form alternating (001) layers, 9.9 Å apart.", "This is the lowest state found from seven collinear starts. The list's distances and energies, per Ni, are from rougher runs with fewer k-points, on the structure relaxed from parallel spins. With the full k-points, and relaxed only where that promised a gain, this state lies 4.1 meV per Ni below parallel spins. Relaxing this order promised next to no gain, so its structure is the one to which the parallel start relaxed. The list leaves out further states, from +7.6 up."]}}